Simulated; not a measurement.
{"formula": "Ca3Sn2N2", "space_group": "P2_1/m", "property": "optical response and colour of a metal", "method": {"name": "r²SCAN", "program": "dft", "known_error": "In our tests on 21 metals, its reflectance near 633 nm missed the measured one by 4 percentage points in the median, but by 19 to 28 in copper, TiN and AuAl₂, and in an earlier test by 38 in VN."}, "notes": ["The spectrum is that of independent particles, without local fields or spin–orbit coupling. The free electrons' damping isn't calculated, but taken as 0.1 eV. The transitions between bands are smeared by 0.1 eV, and their lifetimes, which would smooth peaks and dips, are left out.", "A reflectance is a flat surface's at normal incidence, and the colour is that of its mirror reflection in daylight. They and ε are means over polarisations. The film is free-standing and has that mean ε, and the sunlight is AM1.5G. The sphere is far smaller than the wavelength, and a value for a range is a mean over photon energy. The dip is the lowest clear local minimum from 390 to 750 nm, and its place is only rough.", "The lowest plasmon is taken as the first energy at which ε₁ rises through zero with an ε₂ under 2, or under 5 if that zero is sharp. The strongest peak of energy loss can lie far higher."], "caution": "Some of these results are doubtful; see the notes after them.", "structure": {"cell": {"a": 9, "b": 3.731, "c": 9.53, "beta": 110.16}, "sites": [["Ca", "2e", 0.0026, 0.25, 0.1586], ["Ca", "2e", 0.651, 0.25, 0.8609], ["Ca", "2e", 0.8445, 0.25, 0.4503], ["Sn", "2e", 0.2851, 0.25, 0.8473], ["Sn", "2e", 0.3852, 0.25, 0.4318], ["N", "2e", 0.0664, 0.25, 0.6686], ["N", "2e", 0.1792, 0.25, 0.0172]], "relaxed_in": "r²SCAN", "starting_structure": "a guess, made by putting other elements into a known structure and scaling its cell"}, "values": {"unscreened_plasma_energy_of_free_electrons_eV": 3.1, "least_unscreened_plasma_energy_over_polarisations_eV": 0.43, "polarisation_of_plasmon_and_onset": "in the direction in which the crystal conducts best", "lowest_plasmon_eV": 1.69, "interband_onset_eV": null, "width_of_clear_window_above_plasmon_eV": 0.0, "reflectance_percent": {"450 nm": 34, "550 nm": 36, "633 nm": 35, "650 nm": 34}, "permittivity_at_633_nm": {"ε1": 9.0, "ε2": 8.9}, "dip_in_reflectance": {"wavelength_nm": 710, "reflectance_percent": 30}, "interband_ε2": {"0.5 eV": 8.0, "0.75 eV": 6.0, "1 eV": 3.0, "1.25 eV": 1.7, "1.5 eV": 2.3, "2 eV": 9.2, "3 eV": 7.4, "5 eV": 5.9}, "colour_CIELAB": {"L*": 66, "a*": 0, "b*": 3, "C*": 3}, "sunlight_absorbed_by_an_opaque_piece_percent": 60, "daylight_through_a_10_nm_film_percent": 47, "width_of_hyperbolic_range_eV": 1.3, "absorption_of_a_small_sphere_in_water_um2_per_um3": {"400 to 700 nm": 15, "700 to 1350 nm": 8.0}, "mean_interband_ε2_from_800_to_2500_nm": 3.6}, "ground_state": {"method": "r²SCAN", "program": "dft", "energy_above_hull_meV_per_atom": 48, "magnetic_order": "none"}, "notes_on_the_results": {"notes": ["The free electrons' plasma energy is 3.10 eV (5.3 along b, 0.8 at 13° from c and 0.4 at 33° from a). The plasmon is given for light polarised in the direction in which the crystal conducts best. With the transitions between bands, the lowest plasmon lies at 1.69 eV, where that polarisation's ε₁ rises through zero and ε₂, with the free electrons' part, is 2.9. With such a loss a zero counts only if its width is under a fifth of its energy, and this one's width is 0.28 eV, which depends on the assumed damping.", "Up to 8 eV, the mean ε₂ of the transitions between bands has local peaks of 9.1 at 2.0 eV and 11 at 3.8 eV. For light polarised in the direction in which the crystal conducts best, the ε₂ of the transitions between bands is already over 1 at 0.3 eV, the lowest energy that is looked at, so no onset is given. It is over 1 at the plasmon, so no clear window, in which it would stay under 1, opens there.", "At 633 nm, by axis, ε is 3.5 + 8.4i along b, 9.9 + 5.0i at 25° from a and 14 + 13i at 45° from c. Depending on the polarisation, the reflectance runs from 30 to 42%, a contrast of 12 points.", "Between 0.5 and 5 eV, a small sphere of it in water absorbs with its most prominent peak at 1.55 eV, where its cross-section for each volume is 29 μm² per μm³ and ε is −3.5 + 2.0i for the polarisation that absorbs most. By 5 eV that cross-section has risen further, to 66. The sphere's plasmon needs ε₁ near −3.5 and a small ε₂.", "From 0.3 eV, the lowest energy that is looked at, to 1.60 eV the crystal is hyperbolic: ε₁ is negative for one polarisation and positive for another, and in both larger in size than ε₂. The loss matters least at 1.16 eV, where ε is −16 + 3.0i along b and 13 + 2.1i at 54° from c. Its upper end is set by the negative ε₁, and just beyond it ε is −1.9 + 2.2i along b.", "Its free electrons move almost only along one direction. Such a metal often opens a gap by a Peierls distortion, which needs a larger cell or less symmetry than the relaxation allows."]}, "run_times": {"this_property": ["r²SCAN single point with independent-particle optics (14 atoms, 192 k-points, 96-point k-mesh for the optics, 186 bands, k·p interpolation between the k-points): 62 s on 16 vCPUs (Intel Xeon)."]}}